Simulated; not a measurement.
{"formula": "MnOF", "space_group": "Pm", "property": "Bader charges", "method": {"name": "r²SCAN+U (U = 1.7 eV on Mn), with Bader's analysis of the density", "program": "our DFT code", "known_error": "In our tests on over 100 crystals, our DFT code's and VASP's mean charges of an element differed by 0.01 e in the median, and by about 0.3 e at most, in perchlorates, where our DFT code's match a calculation with all the electrons."}, "notes": ["Sites are numbered by element in the order of the structure's list, and are given only where an element's atoms differ by 0.05 e or more.", "A Bader charge is not an oxidation state: in a salt it's usually smaller, and in an alloy it also counts how the atoms share the space.", "Our own script averages the atoms' charges, and gives any maximum of the density on a bond between two like atoms of a non-metal or metalloid to those atoms.", "Electrons between the atoms, as in an electride, count as an atom's unless the density has a maximum there.", "The remaining notes are on the crystal's structure and ground state.", "r²SCAN+U can choose the wrong magnetic order, or give one to a crystal that really has none."], "caution": "The crystal's structure or ground state is in some doubt; see the notes after the results.", "values": {"mean_charges_e": {"Mn": 1.91, "O": -1.13, "F": -0.77}, "charges_of_unlike_sites_e": {"Mn1": 1.92, "Mn2": 1.95, "Mn3": 1.93, "Mn4": 1.87, "Mn5": 1.9, "Mn6": 1.88, "O1": -1.12, "O2": -1.16, "O3": -1.12, "O4": -1.16, "O5": -1.17, "O6": -1.06}, "mean_basin_volumes_Å3": {"Mn": 8.0, "O": 13.0, "F": 12.4}}, "structure": {"cell": {"a": 4.741, "b": 3.01, "c": 14.142, "beta": 96.21}, "sites": [["Mn", "1a", 0, 0, 0], ["Mn", "1a", 0.052, 0, 0.6664], ["Mn", "1a", 0.1001, 0, 0.331], ["Mn", "1b", 0.485, 0.5, 0.1638], ["Mn", "1b", 0.5256, 0.5, 0.8324], ["Mn", "1b", 0.5767, 0.5, 0.5012], ["O", "1a", 0.2972, 0, 0.1003], ["O", "1a", 0.3378, 0, 0.767], ["O", "1a", 0.3902, 0, 0.4351], ["O", "1a", 0.7052, 0, 0.9006], ["O", "1a", 0.7689, 0, 0.5658], ["O", "1b", 0.2437, 0.5, 0.2677], ["F", "1a", 0.7306, 0, 0.23], ["F", "1b", 0.1927, 0.5, 0.9382], ["F", "1b", 0.2507, 0.5, 0.6044], ["F", "1b", 0.8012, 0.5, 0.0679], ["F", "1b", 0.8551, 0.5, 0.7295], ["F", "1b", 0.8965, 0.5, 0.3898]], "relaxed_in": "r²SCAN+U (U = 1.7 eV on Mn)", "starting_structure": "a calculated one from the Materials Project"}, "ground_state": {"method": "r²SCAN+U", "program": "our DFT code", "energy_above_hull_meV_per_atom": 39, "magnetic_order": "ferrimagnetic", "kind_of_order_is_decided_in_this_method": false}, "notes_on_the_results": {"notes": ["The remaining notes are on the crystal's structure and ground state.", "Another structure of this formula, one from the Materials Project in space group Cmmm, lies 26 meV per atom below the crystal.", "The magnetic order is undecided, since the lowest states are too close to rank with confidence.", "The crystal comes out as a metal with its U, which suits insulators: a U favours moments, and an order of charges or orbitals that would open a gap can be missed."]}, "run_times": {"this_property": ["Our DFT code, r²SCAN+U single point with Bader charges (18 atoms, 432 k-points, spin-polarised): 2.0 min on 16 vCPUs (Intel Xeon)."]}}